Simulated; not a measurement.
{"formula": "Hf2Pd3Pt3", "space_group": "Pmmm", "property": "plasma frequency and Fermi velocity", "method": {"name": "r²SCAN", "program": "The DFT code and BoltzTraP2 26.3.1", "known_error": "In our tests on 28 metals, its plasma frequencies missed the measured ones by 13% in the median and were mostly too high, most of all in the magnets Fe and FeSn, at 1.7 and 2.6 times the measured."}, "notes": ["BoltzTraP2 interpolated the bands from 1872 irreducible k-points. The sums over the Fermi surface are at 300 K, without spin–orbit coupling. The plasma frequency is Drude's, unscreened. All electrons are taken to have one mean free path λ, which isn't calculated. Correlations that make electrons heavier are left out."], "values": {"plasma_frequency_eV": 2.41, "rms_fermi_velocity_1e5_m_per_s": 6.29, "resistivity_times_mean_free_path_1e-16_ohm_m2": 61.0, "lowest_plasma_frequency_eV": 2.31, "highest_plasma_frequency_eV": 2.51, "resistivity_times_mean_free_path_along_best_axis_1e-16_ohm_m2": 58.3, "resistivity_times_mean_free_path_along_worst_axis_1e-16_ohm_m2": 64.1}, "structure": {"cell": {"a": 3.993, "b": 4.018, "c": 7.94}, "sites": [["Hf", "2q", 0, 0, 0.2504], ["Pd", "1e", 0, 0.5, 0], ["Pd", "2t", 0.5, 0.5, 0.2491], ["Pt", "1b", 0.5, 0, 0], ["Pt", "1d", 0.5, 0, 0.5], ["Pt", "1g", 0, 0.5, 0.5]], "relaxed_in": "r²SCAN", "starting_structure": "a calculated one from the Open Quantum Materials Database"}, "ground_state": {"method": "r²SCAN", "program": "dft", "energy_above_hull_meV_per_atom": 0, "magnetic_order": "none"}, "notes_on_the_results": {"notes": ["The plasma frequency is 2.51 eV along c, 2.39 along a and 2.31 along b, with a root mean square of 2.41. On their own k-mesh, these sums have 0.089 states per eV and atom at the Fermi level.", "The resistivity times λ is 58.3 × 10⁻¹⁶ Ω m² along c, 60.9 along a and 64.1 along b, with a harmonic mean of 61.0."]}, "run_times": {"this_property": ["r²SCAN single point with band energies (8 atoms, 392 k-points, bands at 107 k-points): 20 s on 4 vCPUs (AMD EPYC).", "r²SCAN single point with band energies, 7 runs (8 atoms, 392 k-points): from 11 s (bands at 272 k-points) to 22 s (bands at 936 k-points) on 16 vCPUs (AMD EPYC), summing to 1.8 min.", "BoltzTraP2, band interpolation and Boltzmann transport, 4 runs (8 atoms, 4 bands): from 10 s (107 irreducible k-points) to 27 s (1,872 irreducible k-points) on 4 vCPUs (AMD EPYC), summing to 62 s.", "Together these used 35 vCPU-minutes."]}}